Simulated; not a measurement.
{"formula": "Au3Sb2", "space_group": "Ibam", "property": "orbital make-up of the electronic states", "method": {"name": "r²SCAN, with Löwdin's projections of the states", "program": "our DFT code", "known_error": "In our tests on 61 crystals, our DFT code and VASP agreed within 0.05 eV on a centre and 1 point on a share nine times in ten, but another choice of orbitals often changes a share by 10 to 60% of itself, and typically moves a centre by 0.1 eV, or by 0.3 for an early metal's d and 0.7 for a metal's p."}, "notes": ["Our DFT code projects the states on free atoms' orbitals, made orthogonal by Löwdin's method, and our own script averages over energy, so counts and shares are approximate.", "A shell's centre is the mean energy of the middle 80% of its filled states, over all its element's atoms, and its marks are the means around their 10% and 90% points. Its count includes its share of the bonds, so a formally empty shell has one too.", "Energies are from the Fermi level, and states are counted down to −12 eV, or −17 for Sb 5s and Sb 5p. A shell may have gaps between its marks, so its centre is a mean and needn't be a level. Weight in a distant band can pull a mark far out, and the centre too.", "Densities of states are of both spins, and are converged to about 5%, except beside narrow peaks and in dips. Those at the Fermi level are averaged over about 0.1 eV, so beside a steep edge they take in its tail.", "The rest of the states lies in shells that aren't named, such as most elements' outer s, or in no orbital, as between the atoms. Most metals' empty p shells aren't projected on, so their neighbours' counts and shares take in part of that weight.", "These states are calculated without spin–orbit coupling, which would split Au 5d and Sb 5p."], "structure": {"cell": {"a": 6.682, "b": 11.425, "c": 5.907}, "sites": [["Au", "4a", 0, 0, 0.25], ["Au", "8j", 0.1935, 0.3778, 0], ["Sb", "8j", 0.2131, 0.64, 0]], "relaxed_in": "r²SCAN", "starting_structure": "a calculated one from the Alexandria database"}, "values": {"filled_shells": {"Au 5d": {"electrons_per_atom": 9.7, "centre_eV": -4.81, "lower_mark_eV": -6.3, "upper_mark_eV": -3.2}, "Sb 5s": {"electrons_per_atom": 1.8, "centre_eV": -9.43, "lower_mark_eV": -11.2, "upper_mark_eV": -2.7}, "Sb 5p": {"electrons_per_atom": 3.4, "centre_eV": -3.62, "lower_mark_eV": -6.7, "upper_mark_eV": -0.6}}, "states_at_the_fermi_level_per_eV_per_atom": 0.41, "mean_states_per_eV_per_atom_in_ranges_from_the_fermi_level": {"−1.5 to 0 eV": 0.42, "−0.3 to 0 eV": 0.4, "0 to 0.3 eV": 0.42, "0 to 1.5 eV": 0.37}, "shares_at_the_fermi_level_percent": {"Sb 5p": 63, "Au 5d": 19, "Sb 5s": 4, "the rest": 15}, "states_at_the_fermi_level_per_eV_per_atom_of_its_element": {"Au 5d": 0.13, "Sb 5s": 0.038, "Sb 5p": 0.65}}, "ground_state": {"method": "r²SCAN", "program": "our DFT code", "energy_above_hull_meV_per_atom": 55, "magnetic_order": "none"}, "notes_on_the_results": {"notes": ["Within 1.5 eV of the Fermi level the density of states, per eV and atom and averaged over about 0.1 eV, is highest (0.46) at −1.00 eV. Within 1.5 eV of the Fermi level it is lowest (0.30) at +1.25 eV."]}, "run_times": {"this_property": ["Our DFT code, r²SCAN single point with density of states (10 atoms, 7×7×7 k-mesh, 13×13×13 k-mesh for the density of states): 28 s on 16 vCPUs (AMD EPYC)."]}}